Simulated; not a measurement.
{"formula": "Bi2Sn4Se7", "space_group": "C2/m", "property": "phonon spectrum", "method": {"name": "harmonic phonons by finite displacements in r²SCAN+rVV10", "program": "The DFT code for the forces and phonopy 4.13 for the dynamical matrices, with our own scripts for the force constants, their interpolation and the sums", "known_error": "In our tests on crystals that r²SCAN makes metals without moments, the entropy at 298 K was typically 2% from the measured one and at worst 13% too low (13 crystals), the highest optical frequency at Γ, without any longitudinal shift, typically 4% and at worst 14% (14), and the zone's boundary wasn't tested. Those tests had phonopy's usual interpolation, and not this one, which hasn't been tested against measurement. It's least sure for the softest sound waves, which it can make too stiff or too soft, and so for the displacements, above all in layers, chains or molecules."}, "notes": ["The force constants are from frozen waves at 6 distinct wavevectors, on a superlattice that is at least 11 Å across. The softest waves were calculated again with more k-points.", "The electrons are smeared by 0.15 eV, which weakens any anomaly that comes from the Fermi surface.", "The sums over the modes are given whether or not the crystal survives to each temperature, and leave out anharmonicity, thermal expansion and the electrons' part.", "The k-points can move a metal's low modes far: in our tests a denser mesh raised one by half in one metal, and made a large imaginary one real in another.", "An instability that the Fermi surface causes between the calculated wavevectors could be missed, as could a weak one to a uniform strain.", "The Debye temperature is that of a Debye spectrum with the same mean frequency, and can lie far from the usual one, which rests on the sound waves.", "Wavevectors q are in the reciprocal axes of the conventional cell.", "The vibrations are calculated without spin–orbit coupling, which can shift them with such heavy atoms."], "caution": "Some of these results are doubtful; see the notes after them.", "structure": {"cell": {"a": 13.391, "b": 5.937, "c": 9.414, "beta": 98.72}, "sites": [["Bi", "4i", 0.2109, 0, 0.1452], ["Sn", "4i", 0.0744, 0, 0.7337], ["Sn", "4i", 0.3586, 0, 0.5577], ["Se", "2a", 0, 0, 0], ["Se", "4i", 0.1475, 0, 0.4314], ["Se", "4i", 0.2819, 0, 0.8661], ["Se", "4i", 0.4202, 0, 0.2858]], "relaxed_in": "r²SCAN+rVV10", "starting_structure": "a calculated one from the Materials Project"}, "values": {"has_imaginary_modes": false, "highest_frequency_cm-1": 164, "optical_frequencies_at_gamma_cm-1": [19, 27, 37, 37, 44, 46, 49, 56, 56, 58, 58, 59, 59, 60, 69, 70, 73, 79, 80, 84, 87, 88, 90, 94, 97, 100, 106, 117, 124, 129, 137, 140, 140, 141, 145, 155], "frequencies_at_zone_boundary_cm-1": {"q = (1, 0, 0)": [19, 28, 31, 32, 34, 37, 40, 42, 49, 51, 53, 55, 60, 60, 62, 63, 64, 67, 70, 70, 72, 73, 87, 89, 90, 94, 96, 98, 105, 108, 119, 119, 131, 131, 143, 144, 147, 152, 152], "q = (0, 0, 1/2)": [23, 24, 28, 32, 34, 40, 42, 45, 47, 50, 52, 54, 54, 56, 61, 64, 66, 66, 69, 72, 75, 81, 84, 87, 90, 91, 97, 104, 108, 111, 123, 123, 133, 134, 138, 142, 147, 157, 157], "q = (1, 0, 1/2)": [26, 27, 28, 33, 34, 40, 43, 45, 47, 49, 49, 54, 55, 58, 59, 63, 68, 68, 70, 71, 72, 78, 79, 86, 87, 90, 98, 103, 112, 118, 122, 123, 127, 129, 132, 139, 151, 158, 159], "q = (1/2, 1/2, 0)": [32, 39, 40, 44, 52, 54, 60, 61, 62, 62, 67, 68, 70, 77, 79, 84, 89, 93, 96, 106, 110, 113, 117, 119, 123, 128, 129, 130, 132, 133, 133, 136, 143, 145, 147, 148, 151, 155, 158], "q = (1/2, 1/2, 1/2)": [33, 38, 48, 51, 53, 54, 57, 58, 60, 62, 63, 68, 69, 76, 84, 88, 91, 94, 96, 103, 105, 107, 113, 114, 126, 128, 129, 129, 131, 133, 134, 134, 136, 145, 152, 153, 156, 156, 162]}, "dispersion_cm-1": {"(ζ, 0, 0)": {"ζ = 0": [0, 0, 0, 19, 27, 37, 37, 44, 46, 49, 56, 56, 58, 58, 59, 59, 60, 69, 70, 73, 79, 80, 84, 87, 88, 90, 94, 97, 100, 106, 117, 124, 129, 137, 140, 140, 141, 145, 155], "ζ = 1/2*": [13, 18, 31, 34, 35, 39, 41, 42, 47, 49, 54, 55, 56, 58, 59, 64, 64, 70, 71, 72, 79, 79, 86, 88, 89, 91, 97, 102, 109, 115, 115, 118, 126, 130, 133, 140, 145, 146, 155], "ζ = 1": [19, 28, 31, 32, 34, 37, 40, 42, 49, 51, 53, 55, 60, 60, 62, 63, 64, 67, 70, 70, 72, 73, 87, 89, 90, 94, 96, 98, 105, 108, 119, 119, 131, 131, 143, 144, 147, 152, 152]}, "(0, ζ, 0)": {"ζ = 0": [0, 0, 0, 19, 27, 37, 37, 44, 46, 49, 56, 56, 58, 58, 59, 59, 60, 69, 70, 73, 79, 80, 84, 87, 88, 90, 94, 97, 100, 106, 117, 124, 129, 137, 140, 140, 141, 145, 155], "ζ = 1/2*": [21, 35, 36, 47, 55, 57, 57, 60, 61, 64, 67, 68, 79, 80, 86, 86, 92, 97, 100, 101, 109, 109, 116, 117, 120, 126, 128, 129, 131, 132, 134, 137, 138, 146, 146, 151, 152, 152, 162], "ζ = 1": [19, 28, 31, 32, 34, 37, 40, 42, 49, 51, 53, 55, 60, 60, 62, 63, 64, 67, 70, 70, 72, 73, 87, 89, 90, 94, 96, 98, 105, 108, 119, 119, 131, 131, 143, 144, 147, 152, 152]}, "(0, 0, ζ)": {"ζ = 0": [0, 0, 0, 19, 27, 37, 37, 44, 46, 49, 56, 56, 58, 58, 59, 59, 60, 69, 70, 73, 79, 80, 84, 87, 88, 90, 94, 97, 100, 106, 117, 124, 129, 137, 140, 140, 141, 145, 155], "ζ = 1/4*": [12, 18, 27, 29, 33, 40, 44, 45, 46, 48, 53, 55, 57, 60, 61, 61, 64, 69, 69, 72, 79, 81, 82, 87, 88, 90, 96, 100, 108, 113, 114, 121, 125, 134, 137, 141, 144, 148, 162], "ζ = 1/2": [23, 24, 28, 32, 34, 40, 42, 45, 47, 50, 52, 54, 54, 56, 61, 64, 66, 66, 69, 72, 75, 81, 84, 87, 90, 91, 97, 104, 108, 111, 123, 123, 133, 134, 138, 142, 147, 157, 157]}}, "density_of_states": {"bin_width_cm-1": 10, "percent_of_modes": [0, 1, 2, 6, 6, 12, 10, 7, 7, 8, 7, 7, 9, 7, 6, 5, 1]}, "mean_frequency_cm-1": 91, "mean_frequency_by_element_cm-1": {"Bi": 65, "Sn": 81, "Se": 104}, "debye_temperature_of_the_mean_frequency_K": 174, "widest_gap_cm-1": 0, "zero_point_energy_meV_per_atom": 16.9, "vibrational_free_energy_meV_per_atom": {"50 K": 15, "100 K": 6, "200 K": -26, "298 K": -70, "600 K": -251, "1000 K": -551}, "vibrational_entropy_J_per_K_mol_atoms": {"50 K": 9.9, "100 K": 22.7, "200 K": 38.5, "298 K": 48.2, "600 K": 65.5, "1000 K": 78.2}, "isochoric_heat_capacity_J_per_K_mol_atoms": {"50 K": 14.7, "100 K": 21.3, "200 K": 23.9, "298 K": 24.5, "600 K": 24.8, "1000 K": 24.9}, "isochoric_specific_heat_at_298_K_J_per_g_K": 0.22, "mean_on_site_force_constant_N_per_m": {"Bi": 65, "Sn": 53, "Se": 56}, "rms_displacement_along_one_axis_at_298_K_Å": {"Bi": 0.133, "Sn": 0.132, "Se": 0.132}, "rms_displacement_along_one_axis_at_0_K_Å": {"Bi": 0.04, "Sn": 0.046, "Se": 0.05}, "rms_displacement_by_axis_at_298_K_Å": {"Bi": {"a": 0.15, "b": 0.125, "c": 0.119}, "Sn": {"a": 0.137, "b": 0.127, "c": 0.131}, "Se": {"a": 0.126, "b": 0.147, "c": 0.119}}}, "ground_state": {"method": "r²SCAN+rVV10", "program": "dft", "energy_above_hull_meV_per_atom": 58, "magnetic_order": "none"}, "notes_on_the_results": {"notes": ["For the interpolation, each force constant is shared among its pair's periodic images, with weights that fall as the seventh power of their distance, and the shares are then adjusted to meet Born and Huang's conditions of rotational invariance and zero stress. That leaves the modes at the superlattice's own wavevectors as they were calculated.", "The zone's boundary is listed only where a wave doubles the cell. The softest mode there has 45% of its kinetic energy on Bi, 38% on Se and 16% on Sn, and moves the atoms mostly along b.", "The spectrum has no gap wider than 6 cm⁻¹.", "It's calculated as a metal, without LO–TO splitting, so if the real crystal has a gap, the top of each band of modes may be too low.", "The dispersion's lines are in the reciprocal axes of the conventional cell, and run from Γ up to the wave that doubles the primitive cell. A point with * is interpolated, which is least sure for the lowest branches, and can make a real mode imaginary, or an imaginary one real.", "The remaining notes are on the crystal's structure and ground state.", "The ground state's bands, in r²SCAN+rVV10, touch or overlap only slightly, and that functional can close a real gap."]}, "run_times": {"this_property": ["r²SCAN+rVV10 single point, 142 runs: from 15 s (13 atoms, 128 k-points) to 6.5 min (26 atoms, 144 k-points) on 16 vCPUs, summing to 4.1 h.", "phonopy, phonon spectrum and thermal properties from given force constants (13 atoms): 4 s on 4 vCPUs (Intel Xeon).", "phonopy, phonon spectrum and thermal properties from given force constants (13 atoms): 2 s on 1 vCPU (Intel Xeon).", "phonopy, phonon density of states from given force constants (13 atoms): 1 s on 1 vCPU (Intel Xeon).", "phonopy, phonon dispersion from given force constants (13 atoms): 1 s on 1 vCPU (Intel Xeon).", "Together these used 66 vCPU-hours."]}}